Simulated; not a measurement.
{"formula": "GaIr2O6", "space_group": "P321", "property": "Mössbauer parameters", "of": {"nucleus": "193Ir"}, "method": {"name": "r²SCAN", "program": "dft", "known_error": "These runs use the DFT code's usual PAW data, as the ground state did."}, "notes": ["The hyperfine field rests on the calculated magnetic order, leaves out its orbital and dipolar parts, which can be as large, and isn't given as a value. It has hardly been tested at this nucleus, and may be several times off.", "Spin–orbit coupling is left out, which can move the gradients at and beside Ir. In our tests it moved some heavy elements' by next to nothing, and Bi's in Bi₂Se₃ by over half.", "The gradients are those of the magnetic state, whose order, uneven filling of the orbitals or slight distortion can give a site a gradient or an asymmetry that the structure's symmetry forbids.", "The gradient at Ir depends on how its open d shell is filled, which spin–orbit coupling, left out here, can change. In our tests on four salts of Fe with nearly degenerate d orbitals, the splittings were mostly 1.6 to 3 times too large.", "A range runs over a site's atoms, which the magnetic state makes differ.", "The remaining notes are on the crystal's structure and ground state.", "Without a U, r²SCAN can turn an insulating oxide or halide with moments into a metal.", "The magnetic orders were compared without spin–orbit coupling, which is strong on Ir, and can change which is lowest.", "r²SCAN can give a metal moments that are too large, or that the real one lacks, and can choose the wrong order."], "caution": "The crystal's structure or ground state is in some doubt; see the notes after the results.", "values": {"sites": {"Ir1": {"isomer_shift_mm_per_s": {"from": -0.9, "to": -0.89}, "quadrupole_splitting_mm_per_s": {"from": 2.04, "to": 2.59}, "Vzz_1e21_V_per_m2": {"from": 12.1, "to": 16.1}, "asymmetry": {"from": 0.52, "to": 0.75}, "contact_hyperfine_field_T": null}, "Ir2": {"isomer_shift_mm_per_s": {"from": -0.72, "to": -0.68}, "quadrupole_splitting_mm_per_s": {"from": -2.65, "to": 1.95}, "Vzz_1e21_V_per_m2": {"from": -15.6, "to": 11.5}, "asymmetry": 0.79, "contact_hyperfine_field_T": null}}, "mean_isomer_shift_mm_per_s": -0.79}, "structure": {"cell": {"a": 8.649, "c": 4.251}, "sites": [["Ga", "1a", 0, 0, 0], ["Ga", "2d", "1/3", "2/3", 0.4941], ["Ir", "3e", 0.3465, 0, 0], ["Ir", "3f", 0.6804, 0, 0.5], ["O", "6g", 0.103, 0.221, 0.2366], ["O", "6g", 0.1133, 0.572, 0.2524], ["O", "6g", 0.2164, 0.4465, 0.7359]], "relaxed_in": "r²SCAN", "starting_structure": "a calculated one from the Alexandria database"}, "ground_state": {"method": "r²SCAN", "program": "dft", "energy_above_hull_meV_per_atom": 72, "magnetic_order": "antiferromagnetic", "kind_of_order_is_decided_in_this_method": false}, "notes_on_the_results": {"notes": ["The parameters are for atoms at rest. Velocities are for the γ ray of 73 keV. The splitting has the sign of eQVzz, for the ground level's tabulated quadrupole moment Q of +751 mb (Stone, IAEA, INDC(NDS)-0833, 2021). A site's number counts its element's sites in the structure's order.", "At Ir1 the calculation gives a contact hyperfine field of size 29.9 to 37.2 T.", "At Ir2 the calculation gives a contact hyperfine field of size 30.6 to 39.0 T.", "By Löwdin's projections in the DFT code, Ir1's d orbitals hold 6.91 electrons, and dxy + dx²−y² − (dxz + dyz)/2 − dz² is +0.14, with z along the axis of Vzz; Ir2's d orbitals hold 6.91 electrons, and dxy + dx²−y² − (dxz + dyz)/2 − dz² is −0.17, with z along the axis of Vzz. These counts move charge from anions to cations, so they compare only between sites with like neighbours, and to about 0.03 electron. A positive imbalance makes Vzz more positive, but uneven p orbitals, which aren't counted, often outweigh it.", "The isomer shift is against Ir metal, from the density at the nucleus by a straight line that is fitted to the measured shifts of 7 sites. So few sites make the known error itself unsure, and five of them are complex ions, which we calculated in salts of our own choice.", "The remaining notes are on the crystal's structure and ground state.", "The magnetic order is undecided, since the lowest states are too close to rank with confidence."]}, "run_times": {"this_property": ["r²SCAN single point with electric field gradients (54 atoms, 180 k-points, spin-polarised): 9.1 min on 16 vCPUs (Intel Xeon).", "r²SCAN single point with electric field gradients on a coarser k-mesh as a check (54 atoms, 112 k-points, spin-polarised): 7.2 min on 16 vCPUs (Intel Xeon).", "r²SCAN single point (54 atoms, 180 k-points, spin-polarised): 18 min on 16 vCPUs (AMD EPYC).", "Together these used 9.1 vCPU-hours."]}}